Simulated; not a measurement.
{"formula": "YCu2", "space_group": "Imma", "property": "surface energy and work function", "of": {"face": "(1 0 1)", "termination": "2 Cu, with Y at 1.07 Å beneath it as cut"}, "method": {"name": "r²SCAN on a slab", "program": "dft", "known_error": "In our r²SCAN tests, work functions were 0.2 eV too low on average and up to 0.7 (37 faces of 16 crystals), and five elements' mean surface energies within 21% of measurement; compounds' are untested."}, "notes": ["The surface stress is rough: in our test on one face of a metal, it went from 0.8 to 1.9 N/m with the mesh and the thickness.", "The cut breaks 27.7 Y–Cu (2.94 to 3.10 Å), 13.9 Cu–Cu (2.46 to 2.50 Å) and 3.5 Y–Y (3.68 Å) bonds per nm², for the two new faces together.", "The slab is bare and stoichiometric. A learned potential (PET-OMat) chose its cut and starting positions, from which r²SCAN relaxed it. A reconstruction may have been missed, and no other thickness was tried."], "caution": "The crystal's structure or ground state is in some doubt; see the notes after the results.", "structure": {"cell": {"a": 4.257, "b": 6.857, "c": 7.256}, "sites": [["Y", "4e", 0, 0.25, 0.0429], ["Cu", "8h", 0, 0.0522, 0.665]], "relaxed_in": "r²SCAN", "starting_structure": "a measured one from the Crystallography Open Database", "slab": {"atoms": 24, "thickness_A": 14.7, "surface_cell": {"a": 5.43, "b": 5.43, "gamma": 101.6}}}, "values": {"surface_energy_J_per_m2": 1.54, "work_function_eV": 4.21, "tensile_surface_stress_averaged_over_directions_N_per_m": -0.1, "outer_atoms_move_out_from_slab_middle_A": {"Cu": -0.09}}, "ground_state": {"method": "r²SCAN", "program": "dft", "energy_above_hull_meV_per_atom": 0, "magnetic_order": "none"}, "notes_on_the_results": {"notes": ["The remaining notes are on the crystal's structure and ground state.", "Learned potentials relaxed some other structures of this formula and put them higher, and DFT didn't calculate them, so one may still be lower."]}, "run_times": {"this_property": ["The learned potential PET-OMat, first guess at the structure, which DFT may not use (6 atoms): 11 s on 4 vCPUs (AMD EPYC).", "The learned potential PET-OMat, screening and relaxations of candidate slabs, 3 runs (at most 112 atoms): from 27 s (1 face) to 1.9 min (12 faces) on 16 vCPUs, summing to 2.8 min.", "r²SCAN relaxation in a fixed cell (18 atoms, 81 k-points, cell with vacuum, 4 steps): 71 s on 4 vCPUs (Intel Xeon 6975P-C).", "r²SCAN relaxation in a fixed cell, 3 runs (24 atoms, cell with vacuum, 4 steps): from 29 s (54 k-points) to 54 s (49 k-points) on 16 vCPUs (AMD EPYC), summing to 2.0 min.", "r²SCAN single point, 3 runs: from 41 s (6 atoms, 1,800 k-points) to 97 s (18 atoms, 169 k-points, cell with vacuum) on 4 vCPUs, summing to 3.6 min.", "r²SCAN single point, 4 runs: from 28 s (6 atoms, 1,872 k-points) to 40 s (24 atoms, 104 k-points, cell with vacuum) on 16 vCPUs (AMD EPYC), summing to 2.3 min.", "Together these used 2.2 vCPU-hours.", "These runs were for 4 cuts of its faces together."]}}